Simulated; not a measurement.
{"formula": "CuFe2S4", "space_group": "R3m", "property": "band gap and magnetic moments under pressure", "method": {"name": "r²SCAN, from cells of slightly less and more volume with the shape and atoms relaxed, at 0 K", "program": "dft", "known_error": "In our tests of r²SCAN on nine mostly stiff crystals without moments, the gap's dE/d ln V was on average 1.0 eV from the measured one and its dE/dP 7 meV per GPa, though a soft crystal's error per GPa can be many times that, and those tests say nothing of a magnet's slopes."}, "notes": ["The remaining notes are on the crystal's structure and ground state.", "r²SCAN's large moments can open a gap in a chalcogenide or pnictide of Fe, Co or Ni that is really a metal, as FeSe is, though a real gap may also be over twice as wide.", "r²SCAN can choose the wrong magnetic order, or give one to a crystal that really has none."], "caution": "Some of these results are doubtful; see the notes after them.", "structure": {"cell": {"a": 6.756, "c": 16.516}, "sites": [["Cu", "3a", 0, 0, 0], ["Cu", "3a", 0, 0, 0.2498], ["Fe", "3a", 0, 0, 0.6143], ["Fe", "9b", 0.166, 0.834, 0.4578], ["S", "3a", 0, 0, 0.3841], ["S", "3a", 0, 0, 0.8641], ["S", "9b", 0.15, 0.85, 0.7077], ["S", "9b", 0.1768, 0.8232, 0.2008]], "relaxed_in": "r²SCAN", "starting_structure": "a calculated one from the Alexandria database"}, "values": {"gap_slope_with_pressure_meV_per_GPa": 3.9, "gap_slope_with_log_volume_eV": -0.42, "least_direct_gap_slope_with_log_volume_eV": -0.08, "log_moment_slope_with_log_volume": 1.16, "hydrostatic_bulk_modulus_GPa": 107}, "ground_state": {"method": "r²SCAN", "program": "dft", "energy_above_hull_meV_per_atom": 88, "band_gap_eV": 0.1, "magnetic_order": "antiferromagnetic"}, "notes_on_the_results": {"notes": ["With 1% less and more volume (steps of 0.01 in ln V), and the shape and atoms relaxed, in the same magnetic order, the pressure changes by +1.10 and −1.05 GPa, which is a bulk modulus of 107 GPa. Each 1% of volume changes a by 0.34% and c by 0.33%.", "The r²SCAN gap changes by +4 meV when squeezed and by −4 meV when stretched, so dE/d ln V is −0.42 eV and dE/dP is 3.9 meV per GPa.", "The least direct gap changes by +1 meV when squeezed and by −1 meV when stretched, so its dE/d ln V is −0.08 eV and its dE/dP is 0.7 meV per GPa.", "The integral of the spin density's size, which is 0.53 μB per atom, changes by −1.14% when squeezed and by +1.18% when stretched, so d ln m/d ln V is 1.16.", "A slope of under 1 eV in the volume is within the method's error, so even its sign is unsure.", "The remaining notes are on the crystal's structure and ground state.", "The crystal's relaxation began in space group Fd-3m with 14 atoms in the primitive cell, and didn't keep that symmetry.", "Against the structure on which the magnetic orders were first compared, the lowest one's relaxation shifts atoms by up to 0.13 Å."]}, "run_times": {"this_property": ["r²SCAN relaxation in a fixed cell, 5 runs (28 atoms, 108 k-points, spin-polarised): from 20 s (2 steps) to 99 s (6 steps) on 16 vCPUs, summing to 4.3 min.", "r²SCAN single point with band energies, 3 runs (28 atoms, 108 k-points, spin-polarised): from 56 s (bands at 35 k-points) to 91 s (bands at 68 k-points) on 16 vCPUs (Intel Xeon), summing to 3.5 min.", "Together these used 2.1 vCPU-hours."]}}